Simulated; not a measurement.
{"formula": "NaZn(SO4)F", "space_group": "C2/c", "property": "large polarons", "method": {"name": "r²SCAN, by Fröhlich's model and Feynman's solution of it, from the band masses, the Born charges and the vibrations at Γ", "program": "dft", "known_error": "In our tests on six simple semiconductors and halides, the electrons' coupling lay within 20% of the value that follows from measurements in five (listed by Devreese, arXiv:cond-mat/0004497) and was half of it in CuCl (whose measured phonon we took from memory), and holes, edges of d or f bands and compounds of Pb, Bi or Po weren't tested."}, "notes": ["Masses are in electron masses, at the polar phonons' energy from each band edge, and α is the Fröhlich coupling. The model leaves out short-range forces, which can trap a carrier whatever its α.", "Here k is in the reciprocal vectors of the cell that is given.", "The remaining notes are on the crystal's structure and ground state.", "The gap in r²SCAN is typically 20 to 30% too narrow, by our tests."], "caution": "Some of these results are doubtful; see the notes after them.", "values": {"electron_frohlich_coupling": null, "electron_polaron_binding_meV": null, "electron_polaron_mass_m_e": null, "hole_frohlich_coupling": null, "hole_polaron_binding_meV": null, "hole_polaron_mass_m_e": null, "mean_longitudinal_polar_phonon_meV": null}, "structure": {"cell": {"a": 6.638, "b": 8.617, "c": 7.083, "beta": 114.08}, "sites": [["Na", "4e", 0, 0.3356, 0.25], ["Zn", "4a", 0, 0, 0], ["S", "4e", 0, 0.6799, 0.25], ["O", "8f", 0.1067, 0.2216, 0.6446], ["O", "8f", 0.1654, 0.4218, 0.9054], ["F", "4e", 0, 0.0852, 0.25]], "relaxed_in": "r²SCAN", "starting_structure": "a calculated one from the Materials Project"}, "ground_state": {"method": "r²SCAN", "program": "dft", "energy_above_hull_meV_per_atom": 0, "magnetic_order": "none"}, "notes_on_the_results": {"notes": ["A polar vibration is so soft that the coupling depends on small errors in the forces. The lowest polar one lies at 22 cm⁻¹, and its kinetic energy is 83% Na and 10% Zn. Adding (2.5 meV)² to the square of each vibration's energy changes the coupling by more than our limit of 8%.", "ε∞ is 2.52 and ε₀ is too large to be sure of, and 1/ε∞ − 1/ε₀, as a mean over directions, is 0.346. The longitudinal polar modes that screen most lie between 6 and 146 meV. One mean stands for them only roughly. Of all this, only ε∞ counts as a value.", "Electrons, at Γ: the conductivity mass is 0.51, and α uses ⟨√m⟩² = 0.51. Summed over the polar modes, α is 5.78, and with a mean phonon of 32 meV the length √(ħ/2mω) is 15.3 Å. The polaron is bound by 206 meV, and its mass is 3.0. The polaron's binding and mass are unsure, since so strongly coupled a carrier may well trap itself and hop, which a large polaron's model doesn't describe. None of these numbers for the electrons counts as a value, since they rest on that soft vibration.", "Holes, at the zone-boundary point k = (0.5, 0.5, 0): the conductivity mass is 2.8, and α uses ⟨√m⟩² = 3.5. Summed over the polar modes, α is 14.84, and with a mean phonon of 33 meV the length √(ħ/2mω) is 5.7 Å. The polaron is bound by 860 meV, and its mass is 6100. With the band's anisotropy, the coupling is taken to add to the polaron's mass as α = 18.90 would in a round band. By direction and band, the masses run from about 1.4 to 17 or more, so one mass stands for them only roughly. The polaron's binding and mass are unsure, since so strongly coupled a carrier may well trap itself and hop, which a large polaron's model doesn't describe. None of these numbers for the holes counts as a value, since they rest on that soft vibration, and since in r²SCAN another valley at a point near k = (0.39, 0, −0.38), or a flat stretch of the band, lies within 0.05 eV of their edge, and the model leaves that out.", "The lowest vibration at Γ, at 22 cm⁻¹, is too near zero to tell whether the crystal would distort."]}, "run_times": {"this_property": ["r²SCAN DFPT Γ-point phonons, permittivity and Born charges with their ground state (16 atoms, 48 k-points, further k-points of its own for the field's response): 19 s on 16 vCPUs (AMD EPYC).", "r²SCAN single point with band energies, 2 runs (16 atoms, 48 k-points): 5 s (bands at 105 k-points) and 16 s (bands at 189 k-points) on 16 vCPUs.", "r²SCAN single point with band energies, 3 runs (16 atoms, 48 k-points): from 11 s (bands at 1 k-point) to 18 s (bands at 35 k-points) on 4 vCPUs (Intel Xeon), summing to 44 s.", "Together these used 14 vCPU-minutes."]}}